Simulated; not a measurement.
{"formula": "W3CrB3", "space_group": "Cmcm", "property": "magnetic ground state among collinear orders", "method": {"name": "r²SCAN", "program": "dft", "known_error": "On metals of V to Ni other than oxides and halides in our tests, it told rightly whether a magnet has a net moment or is an antiferromagnet in 82 of 96, made strong magnets' net moments 14% too large on average, and gave moments to 13 of 22 that have no magnetic order. Its competing phases and elements may have used any of our builds. Put on one zero, their energies agreed within 0.13 meV per atom in nine of ten, but about one magnetic run in fifty ended in another state."}, "notes": ["The values leave out spin–orbit coupling.", "r²SCAN puts the magnetic metals Cr, Fe and Co too low in energy beside many of their compounds, so one that has been made can seem unstable, most of all where that element is among its competing phases."], "values": {"magnetic_order": "none", "kind_of_order_is_decided_in_this_method": true, "net_moment_μB_per_formula_unit": 0.0}, "structure": {"cell": {"a": 3.101, "b": 8.592, "c": 11.014}, "sites": [["W", "4c", 0, 0.0068, 0.25], ["W", "8f", 0, 0.2951, 0.1077], ["Cr", "4a", 0, 0, 0], ["B", "4c", 0, 0.7149, 0.25], ["B", "8f", 0, 0.404, 0.6088]], "relaxed_in": "r²SCAN", "starting_structure": "a calculated one, made by putting other elements into a structure from the Materials Project or the Crystallography Open Database and relaxing it with the learned potential PET-OMat"}, "ground_state": {"method": "r²SCAN", "program": "dft", "energy_above_hull_meV_per_atom": 26}, "notes_on_the_results": {"notes": ["No lower state came from starting with parallel or opposed spins."]}}